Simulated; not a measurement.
{"formula": "V2Si2O7", "space_group": "P-1", "property": "electric field gradients and quadrupole couplings", "method": {"name": "r²SCAN+U (U = 1 eV on V)", "program": "dft", "known_error": "In our tests on 74 crystals, none a known magnet or with a U, 83 quadrupole couplings lay typically 10% from the measured ones, but small ones can be far off, and in four salts with nearly degenerate d orbitals Fe's Mössbauer splittings were mostly 1.6 to 3 times too large."}, "notes": ["The gradients are for atoms at rest. Vzz is the tensor's principal value of largest size. A coupling is the size of eQVzz/h, for the isotope's tabulated quadrupole moment Q (Stone, IAEA, INDC(NDS)-0833, 2021). A site's number counts its element's sites in the structure's order.", "The gradients are those of the magnetic state, whose order, uneven filling of the orbitals or slight distortion can give a site a gradient or an asymmetry that the structure's symmetry forbids. Where it makes a site's atoms differ, the largest is given. An NQR line leaves out the hyperfine field of that order, which would split it.", "The remaining notes are on the crystal's structure and ground state.", "In our tests on oxides, the gap in r²SCAN with a U missed measured ones by 0.5 eV on average, and was about as often too wide as too narrow.", "r²SCAN+U can choose the wrong magnetic order, or give one to a crystal that really has none."], "caution": "Some of these results are doubtful; see the notes after them.", "values": {"sites": {"V": {"Vzz_1e21_V_per_m2": -8.08, "asymmetry": 0.75, "Vzz_axis": "towards a neighbouring O", "isotope": "51V", "quadrupole_coupling_size_MHz": 10.2, "highest_NQR_line_MHz": 2.05}, "Si": {"Vzz_1e21_V_per_m2": 1.93, "asymmetry": 0.52}, "O1": {"Vzz_1e21_V_per_m2": 8.94, "asymmetry": 0.13, "isotope": "17O", "quadrupole_coupling_size_MHz": 5.53, "highest_NQR_line_MHz": 1.65}, "O2": {"Vzz_1e21_V_per_m2": -6.04, "asymmetry": 0.78, "isotope": "17O", "quadrupole_coupling_size_MHz": 3.74, "highest_NQR_line_MHz": 1.03}, "O3": {"Vzz_1e21_V_per_m2": -5.86, "asymmetry": 0.79, "isotope": "17O", "quadrupole_coupling_size_MHz": 3.63, "highest_NQR_line_MHz": 0.994}, "O4": {"Vzz_1e21_V_per_m2": -3.84, "asymmetry": 0.99, "isotope": "17O", "quadrupole_coupling_size_MHz": 2.38, "highest_NQR_line_MHz": 0.63}}}, "structure": {"cell": {"a": 4.639, "b": 5.112, "c": 5.32, "alpha": 105.67, "beta": 96.41, "gamma": 97.98}, "sites": [["V", "2i", 0.4905, 0.3236, 0.6914], ["Si", "2i", 0.095, 0.7724, 0.7707], ["O", "1a", 0, 0, 0], ["O", "2i", 0.2252, 0.4027, 0.3922], ["O", "2i", 0.2888, 0.9319, 0.6031], ["O", "2i", 0.2901, 0.5921, 0.9131]], "relaxed_in": "r²SCAN+U (U = 1 eV on V)", "starting_structure": "a calculated one from the Alexandria database"}, "ground_state": {"method": "r²SCAN+U", "program": "dft", "energy_above_hull_meV_per_atom": 44, "magnetic_order": "antiferromagnetic"}, "notes_on_the_results": {"notes": ["By Löwdin's projections, V's d orbitals hold 3.19 electrons, and dxy + dx²−y² − (dxz + dyz)/2 − dz² is −0.69, with z along the axis of Vzz. These counts move charge from anions to cations, so they compare only between sites with like neighbours, and to about 0.03 electron. A positive imbalance makes Vzz more positive, but uneven p orbitals, which aren't counted, often outweigh it.", "Where the asymmetry is near 1, Vzz's sign and axis say little.", "The remaining notes are on the crystal's structure and ground state.", "Learned potentials relaxed some other structures of this formula and put them higher, and DFT didn't calculate them, so one may still be lower.", "The electrons with a U may settle in several states, and this is the lowest that a search found in this cell."]}, "run_times": {"this_property": ["r²SCAN+U single point with electric field gradients (22 atoms, 168 k-points, spin-polarised): 21 s on 16 vCPUs (AMD EPYC).", "r²SCAN+U single point (22 atoms, 168 k-points, spin-polarised): 26 s on 16 vCPUs (AMD EPYC).", "Together these used 13 vCPU-minutes."]}}